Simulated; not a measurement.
{"formula": "NaTl2Br3", "space_group": "Immm", "property": "refractive index and optical absorption", "method": {"name": "r²SCAN+rVV10 by independent particles, moved to HSE06's gap, without excitons, local fields, phonons or spin–orbit coupling", "program": "dft", "known_error": "In our tests on 54 crystals with direct gaps over 1.2 eV, it missed the refractive index measured below the gap by 3% on average, while Abbe numbers were about a quarter too high, and absorption near the edge was often only half the measured."}, "notes": ["If p, d or f levels of Tl form a band edge, spin–orbit coupling mixes them, which can brighten a weak or forbidden transition, though not one that parity forbids, and can shrink the spread between polarisations.", "The onsets share the error of HSE06's gap. In our tests on ten halides of Tl or Pb, HSE06 without spin–orbit coupling missed the measured gap by 0.3 eV on average, either way.", "In our tests on five halides of Tl or Pb, HSE06's gap with the coupling was 0.4 to 1.0 eV narrower than the measured one.", "Coordinates of k are in the reciprocal axes of the conventional cell.", "The remaining notes are on the crystal's structure and ground state.", "Without spin–orbit coupling, the gap in r²SCAN+rVV10 of a halide of Tl or Pb is typically about 10% too narrow.", "With spin–orbit coupling a gap in r²SCAN+rVV10 is usually too narrow, so it needn't be nearer the real one than the gap without."], "caution": "Some of these results are doubtful; see the notes after them.", "values": {"refractive_index_at_long_wavelengths": 2.07, "electronic_permittivity": 4.3, "refractive_index_at_589_nm": 2.17, "refractive_index_at_589_nm_by_polarisation": {"along a": 2.11, "along b": 2.21, "along c": 2.19}, "birefringence_at_long_wavelengths": 0.077, "birefringence_at_589_nm": 0.095, "abbe_number": 15, "onset_of_direct_absorption_at_1_per_μm_eV": 3.45, "onset_above_band_gap_eV": 0.44, "onset_of_direct_absorption_at_10_per_μm_eV": 4.09, "direct_absorption_at_589_nm_per_μm": 0, "efficiency_of_an_ideal_solar_cell_0.5_μm_thick_by_direct_absorption_percent": 1.3}, "structure": {"cell": {"a": 4.333, "b": 6.415, "c": 13.996}, "sites": [["Na", "2a", 0, 0, 0], ["Tl", "4i", 0, 0, 0.3285], ["Br", "2d", 0.5, 0, 0.5], ["Br", "4j", 0.5, 0, 0.1423]], "relaxed_in": "r²SCAN+rVV10", "starting_structure": "a calculated one from the Alexandria database"}, "ground_state": {"method": "r²SCAN+rVV10", "program": "dft", "energy_above_hull_meV_per_atom": 37, "magnetic_order": "none"}, "notes_on_the_results": {"notes": ["Every transition is moved up by 0.45 eV, which makes the least direct gap 3.37 eV, as in HSE06. The band gap in HSE06 is 3.01 eV, and without phonons nothing is absorbed between the two.", "The transition across r²SCAN+rVV10's least direct gap, at the zone-boundary point k = (0.5, 0.5, 0), is weak: its Kane energy 2|p|²/m is 0.90 eV, as a mean over polarisations (1.7 along a, 0.97 along b and 0.00 along c). The first transition at that point whose mean Kane energy is 1 eV or more lies 1.21 eV higher.", "Some polarisation reaches 1 per μm at 3.39 eV, and at 3.55 eV all of them do, a spread of 0.15 eV. By axis, it is first reached at 3.39 eV along a, 3.45 eV along b and 3.55 eV along c.", "Up to 10 eV, the mean ε₂, smoothed by 0.1 eV, has peaks of 8.4 at 5.8 eV and 3.6 at 8.9 eV.", "Sunlight (AM1.5G) offers 1.8 mA/cm² above the band gap of 3.01 eV, of which a film 500 nm thick on a mirror, with no reflection at its front, absorbs 0.5 by direct transitions. With only the radiative loss of a perfect absorber with that gap, a film's efficiency would be 1.3%. With so indirect a gap a real film also absorbs with a phonon's help, as silicon does, and could be far more efficient.", "Spin–orbit coupling, which is left out, narrows the least direct gap by 0.23 eV, and may move the onsets by as much."]}, "run_times": {"this_property": ["HSE06 single point with band energies (6 atoms, 48 k-points, bands at 5 k-points): 8 s on 16 vCPUs (AMD EPYC).", "r²SCAN+rVV10 single point with independent-particle optics (6 atoms, 96 k-points, 48-point k-mesh for the optics, 63 bands, k·p interpolation between the k-points): 38 s on 4 vCPUs (Intel Xeon).", "r²SCAN+rVV10 single point with independent-particle optics (6 atoms, 96 k-points, 1 k-point for the optics, 15 empty bands): 18 s on 4 vCPUs (Intel Xeon).", "Together these used 5.9 vCPU-minutes."]}}